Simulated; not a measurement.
{"subject": "A step of wet etching: the Si–O bond of Si(OH)₂F–OSi(OH)₃, attacked in water by NH₃, with 3 further water molecules", "context": "The cluster is a free molecule that stands for one site of SiO₂, with no lattice to hold it. The etchant is met in ammonia and the SC-1 clean. Clusters and etchants are crossed systematically, so this needn't be a workable etch, and one step's rate isn't a film's etch rate.", "cluster_smiles": "O[Si](O)(O)[O:2][Si:1](O)(O)F", "etchant_smiles": "[NH3:3]", "numbered_atoms": "1 is the centre, 2 leaves it, and 3 or an atom like it attacks. Protons on N, O, S and halogens are free to move, so the names are of the starting forms.", "total_charge": 0, "method": {"search": "A learned potential (OrbMol-v2), with a correction for the solvent that we fitted to DFT, searched at random for the complexes, intermediates and saddles, with protons passing directly or by way of the other molecules. It kept only paths on which the named etchant breaks the named bond, though a water may bind the centre too, and which leave the cluster's other bonds whole. So an attack by another of the molecules, on another bond or on a capping group may be faster. Most of that search ran on a quicker network that we taught to copy the potential, which then refined the lowest. All structures are closed shells, so no path by way of radicals, or of the solid's own electrons and holes, was searched.", "structures_and_vibrations": "B3LYP-D4 in PySCF, in a C-PCM continuum of water with SMD's radii (but at least 2 Å for metals), then converged the lowest candidates, followed each saddle downhill to both its ends by relaxations in short steps, and gave the vibrations, by differences of its forces. Its basis is def2-SVP on H to F, and def2-TZVP on heavier atoms without the main groups' f functions, with diffuse functions on N, chalcogens and halogens. Every structure, vibration and energy here is from DFT or beyond. ", "energies": "Final energies are single points by PySCF, in the def2-TZVPD basis with density fitting, in SMD's continuum of water at 25 °C, with SMD18's radii for Br and I and at least 2 Å for each metal. Elements past Kr have def2's scalar-relativistic core potentials, and there is no other relativity, no spin–orbit coupling and no counterpoise correction. The second continuum is C-PCM, with 1.2 times the van der Waals radii (1.32 Å for H, and at least 2.4 Å for metals) and no surface tensions. The values in a vacuum are on the same structures. There most ions with two or more negative charges don't bind their last electrons, which only the basis holds in. CCSD(T) is a composite estimate of its basis limit in a vacuum, with ωB97M-V's solvation energy added: Hartree–Fock in quadruple zeta, MP2's correlation extrapolated from triple and quadruple zeta (both by PySCF), and Psi4's DLPNO-CCSD(T) less its local MP2 in triple zeta, with its normal cut-offs, but for a tight one on pairs and looser ones on triples. The bases are jun-cc-pV(n+d)Z for H, B to F and Al to Cl, cc-pwCVnZ for the d block, and aug-cc-pwCVnZ less its highest diffuse shell for the heavier p block, with core potentials from Cu on. The d block's outer cores and the heavier p block's d shells are correlated, and other cores are frozen. On 14 small reactions of ours, the local approximation was 0.014 eV (0.6% of their mean size) from canonical CCSD(T) on average, and at most 0.04 eV (3%), and bound every complex a little too weakly.", "charges_and_bond_orders": "Charges, Wiberg's bond orders (both in intrinsic atomic orbitals) and frontier levels are ωB97M-V's in SMD. Atoms are numbered by their lines in that point's own structure, and angles are in degrees.", "free_energies": "A free energy adds to each method's energy the zero-point and thermal terms of a rigid rotor and harmonic oscillator, with Grimme's free-rotor entropy for soft modes, at 1 mol/L. Each state is the lowest arrangement that was found for it, with no symmetry number or entropy of conformers, so values are for one bond. Changes of conformer and of hydrogen bonds, the moves of protons away from an intermediate's centre or within the reactants' and products' complexes, and a metal's uptake of water are all taken to be fast.", "barriers_and_rates": "The barrier is the largest rise in free energy along the path, from the separate reactants, their complex, or any intermediate that is reached before that rise's top. B3LYP-D4, with estimated thermal terms, judges which minima off the path are so reached. But where such a minimum seemed deep enough to raise the barrier, and its way in lay within about 30 kJ/mol of that top, ωB97M-V at 25 °C settles it for all methods. Every method's barrier is along the path that is lowest by ωB97M-V, which needn't be its own lowest. Rates are Eyring's, with no tunnelling or recrossing. The continuum is that of pure water at 25 °C at every temperature, which is a rough stand-in for a hot or concentrated bath, and its own entropy is counted in the energy. Bringing molecules together costs a gas's entropy here, so a barrier from the separate reactants probably grows too fast with temperature, by roughly 15 kJ/mol in 100 K, and these rates give no reliable activation energy."}, "known_errors": "These calculations missed their check against measurements, in every method. On 31 measured rates of molecules in water, ωB97M-V's barriers are 13 kJ/mol (17%) off on average, which is over a hundredfold in rate. It orders 49 of 53 clearly different pairs of molecules' rates rightly, but its differences are about as far off as the measured ones are large. Against 19 etch rates of Si, Ge and their compounds, each taken as one site's barrier, it's 27 kJ/mol (30%) off, and orders only 16 of 21 clear pairs rightly, so it doesn't predict selectivities. Its 22 activation energies are 30 kJ/mol (51%) too low on average. No molecule tested an oxidation, fluoride's attack on Si, or any bond of Si or Ge but Si–O, and nothing tested HfO₂, ZrO₂, a low-k film or any III–V compound but AlN. For Si–O bonds, ωB97M-V's barriers are 13 kJ/mol (19%) too high on average for four methylsiloxanes with H₃O⁺ and OH⁻, but 30 (30%) too low against six etch rates of silica. In our own tests, three new searches in place of the one, with an earlier and less thorough way of following them up, moved 102 barriers by 4 kJ/mol (6%) on average, 13 of them by over 10, and by at most 26. Converging and vibrating the structures again in a triple-zeta basis on every atom moved 21 smaller cases' barriers by 1.2 kJ/mol (1.4%) on average, and by at most 4. The forces leave out the grid's response. Adding it, on a finer grid, moved 34 structures' free energies by 0.3 kJ/mol on average (0.4% of a typical barrier), and by at most 3.", "separate_reactants": {"about": "The zero of every level is the cluster alone at 1 mol/L, and the etchant together with its waters at 1 mol/L, each in the continuum.", "cluster": {"centre": "Si6", "centre's_charge": 2.04, "centre's_neighbours": [{"atoms": "Si6–O5", "group": "O(Si), which leaves", "length_ang": 1.609, "bond_order": 0.73, "charge": -1.03, "hydrogen_bonds_accepted": 0}, {"atoms": "Si6–O7", "group": "OH", "length_ang": 1.621, "bond_order": 0.78, "charge": -0.91, "hydrogen_bonds_accepted": 0, "angle_from_the_leaving_atom": 114}, {"atoms": "Si6–O8", "group": "OH", "length_ang": 1.618, "bond_order": 0.78, "charge": -0.91, "hydrogen_bonds_accepted": 0, "angle_from_the_leaving_atom": 109}, {"atoms": "Si6–F9", "group": "F", "length_ang": 1.608, "bond_order": 0.63, "charge": -0.58, "hydrogen_bonds_accepted": 0, "angle_from_the_leaving_atom": 106}], "highest_filled_eV": -11.588, "lowest_empty_eV": 0.46, "imaginary_modes_counted_as_real_per_cm": ["20i"]}, "etchant_with_its_waters": {"molecules": "NH₃ + 3 H₂O", "highest_filled_eV": -10.594, "imaginary_modes_counted_as_real_per_cm": ["14i"]}}, "mechanism": "associative: the centre takes a new group, and the bond breaks afterwards", "lowest_path_found": [{"point": "the reactants' complex", "molecules": "Si₂H₄O₆F⁻ + NH₄⁺ + 3 H₂O", "free_energy_at_25_C_kJ_per_mol": {"ωB97M-V": 3.4, "PBE0-D3(BJ)": -5.6, "r²SCAN-D4": -9.5, "LC-ωPBE-D3(BJ)": 5.0, "ωB97M-V in C-PCM": 2.4}, "energy_without_thermal_terms_by_ωB97M-V_kJ_per_mol": -85.3, "centre": "Si6", "centre's_charge": 1.94, "centre's_neighbours": [{"atoms": "Si6–O5", "group": "O(Si), which leaves", "length_ang": 1.649, "bond_order": 0.67, "charge": -1.03, "hydrogen_bonds_accepted": 0}, {"atoms": "Si6–O7", "group": "O", "length_ang": 1.579, "bond_order": 0.98, "charge": -1.09, "hydrogen_bonds_accepted": 2, "angle_from_the_leaving_atom": 113}, {"atoms": "Si6–O8", "group": "OH", "length_ang": 1.643, "bond_order": 0.74, "charge": -0.94, "hydrogen_bonds_accepted": 0, "angle_from_the_leaving_atom": 108}, {"atoms": "Si6–F9", "group": "F", "length_ang": 1.622, "bond_order": 0.6, "charge": -0.6, "hydrogen_bonds_accepted": 0, "angle_from_the_leaving_atom": 104}]}, {"point": "saddle 1", "what": "Between the two ends of its descents, Si6–N10 forms.", "unstable_mode_per_cm": "81i", "that_mode_mostly_changes": ["Si6–N10"], "free_energy_at_25_C_kJ_per_mol": {"ωB97M-V": 32.0, "PBE0-D3(BJ)": 33.5, "r²SCAN-D4": 27.9, "LC-ωPBE-D3(BJ)": 37.2, "ωB97M-V in C-PCM": 32.7}, "energy_without_thermal_terms_by_ωB97M-V_kJ_per_mol": -45.7, "centre": "Si6", "centre's_charge": 1.97, "centre's_neighbours": [{"atoms": "Si6–O5", "group": "O(Si), which leaves", "length_ang": 1.625, "bond_order": 0.71, "charge": -1.02, "hydrogen_bonds_accepted": 0}, {"atoms": "Si6–O7", "group": "OH", "length_ang": 1.623, "bond_order": 0.77, "charge": -0.91, "hydrogen_bonds_accepted": 1, "angle_from_the_leaving_atom": 116}, {"atoms": "Si6–O8", "group": "OH", "length_ang": 1.633, "bond_order": 0.77, "charge": -0.9, "hydrogen_bonds_accepted": 0, "angle_from_the_leaving_atom": 116}, {"atoms": "Si6–F9", "group": "F", "length_ang": 1.628, "bond_order": 0.58, "charge": -0.61, "hydrogen_bonds_accepted": 0, "angle_from_the_leaving_atom": 102}, {"atoms": "Si6–N10", "group": "NH₃", "length_ang": 2.727, "bond_order": 0.12, "charge": -0.84, "hydrogen_bonds_accepted": 0, "angle_from_the_leaving_atom": 80}]}, {"point": "intermediate 1", "what": "an adduct", "molecules": "Si₂H₈NO₆F + 3 H₂O", "free_energy_at_25_C_kJ_per_mol": {"ωB97M-V": 14.8, "PBE0-D3(BJ)": 12.4, "r²SCAN-D4": 11.0, "LC-ωPBE-D3(BJ)": 14.0, "ωB97M-V in C-PCM": 14.9}, "energy_without_thermal_terms_by_ωB97M-V_kJ_per_mol": -75.4, "centre": "Si6", "centre's_charge": 1.92, "centre's_neighbours": [{"atoms": "Si6–O5", "group": "O(Si), which leaves", "length_ang": 1.654, "bond_order": 0.66, "charge": -1.03, "hydrogen_bonds_accepted": 0}, {"atoms": "Si6–O7", "group": "OH", "length_ang": 1.677, "bond_order": 0.69, "charge": -0.89, "hydrogen_bonds_accepted": 1, "angle_from_the_leaving_atom": 118}, {"atoms": "Si6–O8", "group": "OH", "length_ang": 1.666, "bond_order": 0.72, "charge": -0.92, "hydrogen_bonds_accepted": 0, "angle_from_the_leaving_atom": 119}, {"atoms": "Si6–F9", "group": "F", "length_ang": 1.707, "bond_order": 0.52, "charge": -0.64, "hydrogen_bonds_accepted": 0, "angle_from_the_leaving_atom": 94}, {"atoms": "Si6–N10", "group": "NH₃", "length_ang": 1.951, "bond_order": 0.43, "charge": -0.77, "hydrogen_bonds_accepted": 0, "angle_from_the_leaving_atom": 88}]}, {"point": "saddle 2", "what": "Between the two ends of its descents, Si6–O11 forms.", "unstable_mode_per_cm": "60i", "that_mode_mostly_changes": ["Si6–O11"], "free_energy_at_25_C_kJ_per_mol": {"ωB97M-V": 57.3, "PBE0-D3(BJ)": 59.9, "r²SCAN-D4": 55.4, "LC-ωPBE-D3(BJ)": 58.4, "ωB97M-V in C-PCM": 56.7}, "energy_without_thermal_terms_by_ωB97M-V_kJ_per_mol": -28.8, "centre": "Si6", "centre's_charge": 1.91, "centre's_neighbours": [{"atoms": "Si6–O5", "group": "O(Si), which leaves", "length_ang": 1.683, "bond_order": 0.62, "charge": -1.04, "hydrogen_bonds_accepted": 0}, {"atoms": "Si6–O7", "group": "OH", "length_ang": 1.675, "bond_order": 0.68, "charge": -0.92, "hydrogen_bonds_accepted": 1, "angle_from_the_leaving_atom": 107}, {"atoms": "Si6–O8", "group": "OH", "length_ang": 1.716, "bond_order": 0.65, "charge": -0.87, "hydrogen_bonds_accepted": 1, "angle_from_the_leaving_atom": 91}, {"atoms": "Si6–F9", "group": "F", "length_ang": 1.671, "bond_order": 0.56, "charge": -0.61, "hydrogen_bonds_accepted": 0, "angle_from_the_leaving_atom": 145}, {"atoms": "Si6–N10", "group": "NH₃", "length_ang": 1.936, "bond_order": 0.46, "charge": -0.76, "hydrogen_bonds_accepted": 0, "angle_from_the_leaving_atom": 87}, {"atoms": "Si6–O11", "group": "OH₂", "length_ang": 2.953, "bond_order": 0.06, "charge": -0.81, "hydrogen_bonds_accepted": 0, "angle_from_the_leaving_atom": 73}]}, {"point": "intermediate 2", "what": "an adduct", "molecules": "Si₂H₁₀NO₇F + 2 H₂O", "free_energy_at_25_C_kJ_per_mol": {"ωB97M-V": 48.2, "PBE0-D3(BJ)": 50.8, "r²SCAN-D4": 44.0, "LC-ωPBE-D3(BJ)": 47.4, "ωB97M-V in C-PCM": 48.4}, "energy_without_thermal_terms_by_ωB97M-V_kJ_per_mol": -48.0, "centre": "Si6", "centre's_charge": 1.86, "centre's_neighbours": [{"atoms": "Si6–O5", "group": "O(Si), which leaves", "length_ang": 1.712, "bond_order": 0.58, "charge": -1.05, "hydrogen_bonds_accepted": 0}, {"atoms": "Si6–O7", "group": "OH", "length_ang": 1.739, "bond_order": 0.59, "charge": -0.91, "hydrogen_bonds_accepted": 1, "angle_from_the_leaving_atom": 96}, {"atoms": "Si6–O8", "group": "OH", "length_ang": 1.74, "bond_order": 0.6, "charge": -0.88, "hydrogen_bonds_accepted": 1, "angle_from_the_leaving_atom": 93}, {"atoms": "Si6–F9", "group": "F", "length_ang": 1.709, "bond_order": 0.5, "charge": -0.65, "hydrogen_bonds_accepted": 0, "angle_from_the_leaving_atom": 168}, {"atoms": "Si6–N10", "group": "NH₃", "length_ang": 1.959, "bond_order": 0.44, "charge": -0.75, "hydrogen_bonds_accepted": 0, "angle_from_the_leaving_atom": 88}, {"atoms": "Si6–O11", "group": "OH₂", "length_ang": 1.967, "bond_order": 0.36, "charge": -0.7, "hydrogen_bonds_accepted": 0, "angle_from_the_leaving_atom": 85}]}, {"point": "saddle 3", "what": "Between the two ends of its descents, H19 moves from O11 to O12, H26 moves from O13 to O5 and H27 moves from O12 to O13.", "unstable_mode_per_cm": "583i", "that_mode_mostly_changes": ["O12–H27", "O13–H27"], "free_energy_at_25_C_kJ_per_mol": {"ωB97M-V": 84.4, "PBE0-D3(BJ)": 81.8, "r²SCAN-D4": 69.4, "LC-ωPBE-D3(BJ)": 79.8, "ωB97M-V in C-PCM": 90.5}, "energy_without_thermal_terms_by_ωB97M-V_kJ_per_mol": -2.5, "centre": "Si6", "centre's_charge": 1.84, "centre's_neighbours": [{"atoms": "Si6–O5", "group": "O(Si), which leaves", "length_ang": 1.819, "bond_order": 0.49, "charge": -0.99, "hydrogen_bonds_accepted": 1}, {"atoms": "Si6–O7", "group": "OH", "length_ang": 1.749, "bond_order": 0.57, "charge": -0.93, "hydrogen_bonds_accepted": 1, "angle_from_the_leaving_atom": 93}, {"atoms": "Si6–O8", "group": "OH", "length_ang": 1.771, "bond_order": 0.56, "charge": -0.91, "hydrogen_bonds_accepted": 1, "angle_from_the_leaving_atom": 92}, {"atoms": "Si6–F9", "group": "F", "length_ang": 1.708, "bond_order": 0.5, "charge": -0.65, "hydrogen_bonds_accepted": 0, "angle_from_the_leaving_atom": 90}, {"atoms": "Si6–N10", "group": "NH₃", "length_ang": 1.993, "bond_order": 0.41, "charge": -0.75, "hydrogen_bonds_accepted": 0, "angle_from_the_leaving_atom": 177}, {"atoms": "Si6–O11", "group": "OH", "length_ang": 1.772, "bond_order": 0.54, "charge": -0.86, "hydrogen_bonds_accepted": 1, "angle_from_the_leaving_atom": 92}], "other_changing_bonds": [{"atoms": "O5–H26", "length_ang": 1.502, "bond_order": 0.19}, {"atoms": "O11–H19", "length_ang": 1.495, "bond_order": 0.21}, {"atoms": "O12–H19", "length_ang": 1.04, "bond_order": 0.63}, {"atoms": "O12–H27", "length_ang": 1.249, "bond_order": 0.38}, {"atoms": "O13–H26", "length_ang": 1.037, "bond_order": 0.64}, {"atoms": "O13–H27", "length_ang": 1.172, "bond_order": 0.45}]}, {"point": "intermediate 3", "what": "an adduct", "molecules": "Si₂H₁₀NO₇F + 2 H₂O", "free_energy_at_25_C_kJ_per_mol": {"ωB97M-V": 74.9, "PBE0-D3(BJ)": 78.1, "r²SCAN-D4": 69.8, "LC-ωPBE-D3(BJ)": 74.1, "ωB97M-V in C-PCM": 74.1}, "energy_without_thermal_terms_by_ωB97M-V_kJ_per_mol": -17.7, "centre": "Si6", "centre's_charge": 1.86, "centre's_neighbours": [{"atoms": "Si6–O5", "group": "OH(Si), which leaves", "length_ang": 1.987, "bond_order": 0.34, "charge": -0.85, "hydrogen_bonds_accepted": 0}, {"atoms": "Si6–O7", "group": "OH", "length_ang": 1.732, "bond_order": 0.59, "charge": -0.93, "hydrogen_bonds_accepted": 1, "angle_from_the_leaving_atom": 89}, {"atoms": "Si6–O8", "group": "OH", "length_ang": 1.754, "bond_order": 0.58, "charge": -0.9, "hydrogen_bonds_accepted": 1, "angle_from_the_leaving_atom": 88}, {"atoms": "Si6–F9", "group": "F", "length_ang": 1.695, "bond_order": 0.51, "charge": -0.64, "hydrogen_bonds_accepted": 0, "angle_from_the_leaving_atom": 87}, {"atoms": "Si6–N10", "group": "NH₃", "length_ang": 1.943, "bond_order": 0.44, "charge": -0.76, "hydrogen_bonds_accepted": 0, "angle_from_the_leaving_atom": 178}, {"atoms": "Si6–O11", "group": "OH", "length_ang": 1.732, "bond_order": 0.59, "charge": -0.89, "hydrogen_bonds_accepted": 1, "angle_from_the_leaving_atom": 89}]}, {"point": "saddle 4", "what": "Between the two ends of its descents, Si6–O5 breaks.", "unstable_mode_per_cm": "62i", "that_mode_mostly_changes": ["O5–Si6"], "free_energy_at_25_C_kJ_per_mol": {"ωB97M-V": 80.7, "PBE0-D3(BJ)": 85.2, "r²SCAN-D4": 77.5, "LC-ωPBE-D3(BJ)": 82.7, "ωB97M-V in C-PCM": 81.3}, "energy_without_thermal_terms_by_ωB97M-V_kJ_per_mol": -11.6, "centre": "Si6", "centre's_charge": 1.88, "centre's_neighbours": [{"atoms": "Si6–O5", "group": "OH(Si), which leaves", "length_ang": 2.44, "bond_order": 0.15, "charge": -0.89, "hydrogen_bonds_accepted": 0}, {"atoms": "Si6–O7", "group": "OH", "length_ang": 1.718, "bond_order": 0.62, "charge": -0.92, "hydrogen_bonds_accepted": 1, "angle_from_the_leaving_atom": 87}, {"atoms": "Si6–O8", "group": "OH", "length_ang": 1.722, "bond_order": 0.63, "charge": -0.89, "hydrogen_bonds_accepted": 1, "angle_from_the_leaving_atom": 82}, {"atoms": "Si6–F9", "group": "F", "length_ang": 1.686, "bond_order": 0.53, "charge": -0.63, "hydrogen_bonds_accepted": 0, "angle_from_the_leaving_atom": 83}, {"atoms": "Si6–N10", "group": "NH₃", "length_ang": 1.896, "bond_order": 0.47, "charge": -0.77, "hydrogen_bonds_accepted": 0, "angle_from_the_leaving_atom": 176}, {"atoms": "Si6–O11", "group": "OH", "length_ang": 1.706, "bond_order": 0.64, "charge": -0.88, "hydrogen_bonds_accepted": 1, "angle_from_the_leaving_atom": 84}], "other_imaginary_modes_counted_as_real_per_cm": ["14i"]}, {"point": "the products' complex", "molecules": "SiH₆NO₃F + SiH₄O₄ + 2 H₂O", "free_energy_at_25_C_kJ_per_mol": {"ωB97M-V": 23.9, "PBE0-D3(BJ)": 21.8, "r²SCAN-D4": 20.0, "LC-ωPBE-D3(BJ)": 24.0, "ωB97M-V in C-PCM": 28.9}, "energy_without_thermal_terms_by_ωB97M-V_kJ_per_mol": -67.5, "centre": "Si6", "centre's_charge": 1.92, "centre's_neighbours": [{"atoms": "Si6–O5", "group": "OH(Si), which leaves", "length_ang": 4.55, "bond_order": 0, "charge": -0.95, "hydrogen_bonds_accepted": 0}, {"atoms": "Si6–O7", "group": "OH", "length_ang": 1.665, "bond_order": 0.72, "charge": -0.92, "hydrogen_bonds_accepted": 0}, {"atoms": "Si6–O8", "group": "OH", "length_ang": 1.675, "bond_order": 0.68, "charge": -0.88, "hydrogen_bonds_accepted": 1}, {"atoms": "Si6–F9", "group": "F", "length_ang": 1.707, "bond_order": 0.52, "charge": -0.64, "hydrogen_bonds_accepted": 0}, {"atoms": "Si6–N10", "group": "NH₃", "length_ang": 1.94, "bond_order": 0.44, "charge": -0.77, "hydrogen_bonds_accepted": 0}, {"atoms": "Si6–O11", "group": "OH", "length_ang": 1.679, "bond_order": 0.68, "charge": -0.89, "hydrogen_bonds_accepted": 1}]}], "barrier": {"at_25_C_kJ_per_mol": {"ωB97M-V": 84.4, "PBE0-D3(BJ)": 90.9, "r²SCAN-D4": 86.9, "LC-ωPBE-D3(BJ)": 82.7, "ωB97M-V in C-PCM": 90.5}, "range_over_the_methods_kJ_per_mol": 8.2, "that_range_as_percent_of_ωB97M-V's_barrier": 10, "by_ωB97M-V_it_runs": "from the separate reactants to saddle 3", "its_parts_by_ωB97M-V_kJ_per_mol": {"energy_in_a_vacuum": -6.5, "the_continuum": 4.0, "zero_point_energy": 15.6, "thermal_enthalpy": -13.1, "minus_T_times_entropy": 84.5}, "the_same_rise_by_the_structures'_B3LYP-D4_kJ_per_mol": 90.2}, "rates": [{"celsius": 25, "barrier_by_ωB97M-V_kJ_per_mol": 84.4, "log10_of_the_rate_per_second_with_1_mol_per_L_of_etchant": {"ωB97M-V": -2.0, "PBE0-D3(BJ)": -3.1, "r²SCAN-D4": -2.4, "LC-ωPBE-D3(BJ)": -1.7, "ωB97M-V in C-PCM": -3.1}, "log10_of_the_dilute_rate_constant_from_the_separate_reactants_by_ωB97M-V_L_per_mol_s": -2.0}, {"celsius": 80, "barrier_by_ωB97M-V_kJ_per_mol": 99.4, "log10_of_the_rate_per_second_with_1_mol_per_L_of_etchant": {"ωB97M-V": -1.8, "PBE0-D3(BJ)": -1.8, "r²SCAN-D4": -0.6, "LC-ωPBE-D3(BJ)": -1.4, "ωB97M-V in C-PCM": -2.7}}], "another_path": {"mechanism": "associative: the centre takes a new group, and the bond breaks afterwards", "points": ["the reactants' complex", "saddle 1", "intermediate 1", {"point": "saddle 5", "what": "Between the two ends of its descents, H25 moves from O12 to O5.", "unstable_mode_per_cm": "620i", "that_mode_mostly_changes": ["O5–H25", "O12–H25"], "free_energy_at_25_C_kJ_per_mol": {"ωB97M-V": 100.4, "PBE0-D3(BJ)": 90.2, "r²SCAN-D4": 81.7, "LC-ωPBE-D3(BJ)": 96.8, "ωB97M-V in C-PCM": 109.4}, "energy_without_thermal_terms_by_ωB97M-V_kJ_per_mol": 15.5, "centre": "Si6", "centre's_charge": 1.91, "centre's_neighbours": [{"atoms": "Si6–O5", "group": "O(Si), which leaves", "length_ang": 1.812, "bond_order": 0.49, "charge": -0.92, "hydrogen_bonds_accepted": 1}, {"atoms": "Si6–O7", "group": "OH", "length_ang": 1.643, "bond_order": 0.76, "charge": -0.94, "hydrogen_bonds_accepted": 0, "angle_from_the_leaving_atom": 95}, {"atoms": "Si6–O8", "group": "OH", "length_ang": 1.648, "bond_order": 0.75, "charge": -0.93, "hydrogen_bonds_accepted": 0, "angle_from_the_leaving_atom": 95}, {"atoms": "Si6–F9", "group": "F", "length_ang": 1.64, "bond_order": 0.57, "charge": -0.61, "hydrogen_bonds_accepted": 0, "angle_from_the_leaving_atom": 89}, {"atoms": "Si6–N10", "group": "NH₃", "length_ang": 1.955, "bond_order": 0.44, "charge": -0.76, "hydrogen_bonds_accepted": 0, "angle_from_the_leaving_atom": 175}], "other_changing_bonds": [{"atoms": "O5–H25", "length_ang": 1.211, "bond_order": 0.41}, {"atoms": "O12–H25", "length_ang": 1.209, "bond_order": 0.42}]}, {"point": "intermediate 4", "what": "an adduct", "molecules": "Si₂H₈NO₆F + 3 H₂O", "free_energy_at_25_C_kJ_per_mol": {"ωB97M-V": 97.3, "PBE0-D3(BJ)": 91.3, "r²SCAN-D4": 86.1, "LC-ωPBE-D3(BJ)": 96.5, "ωB97M-V in C-PCM": 105.5}, "energy_without_thermal_terms_by_ωB97M-V_kJ_per_mol": 7.8, "centre": "Si6", "centre's_charge": 1.91, "centre's_neighbours": [{"atoms": "Si6–O5", "group": "OH(Si), which leaves", "length_ang": 1.889, "bond_order": 0.42, "charge": -0.85, "hydrogen_bonds_accepted": 0}, {"atoms": "Si6–O7", "group": "OH", "length_ang": 1.638, "bond_order": 0.76, "charge": -0.94, "hydrogen_bonds_accepted": 0, "angle_from_the_leaving_atom": 93}, {"atoms": "Si6–O8", "group": "OH", "length_ang": 1.629, "bond_order": 0.79, "charge": -0.95, "hydrogen_bonds_accepted": 0, "angle_from_the_leaving_atom": 93}, {"atoms": "Si6–F9", "group": "F", "length_ang": 1.635, "bond_order": 0.58, "charge": -0.6, "hydrogen_bonds_accepted": 0, "angle_from_the_leaving_atom": 87}, {"atoms": "Si6–N10", "group": "NH₃", "length_ang": 1.931, "bond_order": 0.46, "charge": -0.77, "hydrogen_bonds_accepted": 0, "angle_from_the_leaving_atom": 175}]}, {"point": "saddle 6", "what": "Between the two ends of its descents, Si6–O5 breaks and H14 moves from O8 to O1.", "unstable_mode_per_cm": "114i", "that_mode_mostly_changes": ["O5–Si6"], "free_energy_at_25_C_kJ_per_mol": {"ωB97M-V": 103.0, "PBE0-D3(BJ)": 96.1, "r²SCAN-D4": 90.1, "LC-ωPBE-D3(BJ)": 103.4, "ωB97M-V in C-PCM": 105.2}, "energy_without_thermal_terms_by_ωB97M-V_kJ_per_mol": 20.5, "centre": "Si6", "centre's_charge": 1.94, "centre's_neighbours": [{"atoms": "Si6–O5", "group": "OH(Si), which leaves", "length_ang": 2.303, "bond_order": 0.21, "charge": -0.86, "hydrogen_bonds_accepted": 0}, {"atoms": "Si6–O7", "group": "OH", "length_ang": 1.609, "bond_order": 0.82, "charge": -0.93, "hydrogen_bonds_accepted": 0, "angle_from_the_leaving_atom": 87}, {"atoms": "Si6–O8", "group": "OH", "length_ang": 1.603, "bond_order": 0.85, "charge": -0.95, "hydrogen_bonds_accepted": 0, "angle_from_the_leaving_atom": 86}, {"atoms": "Si6–F9", "group": "F", "length_ang": 1.614, "bond_order": 0.61, "charge": -0.59, "hydrogen_bonds_accepted": 0, "angle_from_the_leaving_atom": 80}, {"atoms": "Si6–N10", "group": "NH₃", "length_ang": 1.869, "bond_order": 0.51, "charge": -0.78, "hydrogen_bonds_accepted": 0, "angle_from_the_leaving_atom": 174}], "other_changing_bonds": [{"atoms": "O1–H14", "length_ang": 1.503, "bond_order": 0.2}, {"atoms": "O8–H14", "length_ang": 1.036, "bond_order": 0.63}]}, "the products' complex"], "barrier_at_25_C_kJ_per_mol": {"ωB97M-V": 103.0, "PBE0-D3(BJ)": 101.7, "r²SCAN-D4": 99.5, "LC-ωPBE-D3(BJ)": 103.4, "ωB97M-V in C-PCM": 109.4}}, "net_reaction": {"about": "That bond's reaction with the neutral reagent, between separate molecules in the continuum with no explicit water, each at 1 mol/L but for water, which is pure. Against eight measured equilibria, ωB97M-V's net reactions are 28 kJ/mol (109%) too favourable for the four in which HF replaces a borate's OH, and 6 (47%) off on average for the rest.", "smiles": "N + O[Si](O)(O)O[Si](O)(O)F >> N[Si](O)(O)F + O[Si](O)(O)O", "free_energy_at_25_C_kJ_per_mol": {"ωB97M-V": 42.1, "PBE0-D3(BJ)": 40.6, "r²SCAN-D4": 44.9, "LC-ωPBE-D3(BJ)": 40.3, "CCSD(T)": 45.6, "ωB97M-V in C-PCM": 49.0}, "energy_without_thermal_terms_by_ωB97M-V_kJ_per_mol": 49.7}, "other_saddles_or_held_points": {"about": "These are the structures' own B3LYP-D4 energies, with no thermal terms, above the reactants' complex. None is on the paths above.", "list": [{"between": ["the products' complex", "intermediate 1"], "is_a_saddle": true, "energy_kJ_per_mol": 117.3, "changing_bonds_ang": ["O–Si 2.58"]}]}, "starts_in_the_search": 8946, "series": ["Si–OSi(OH)₃, with OH or F on the centre, in which what changes is the number of F groups on the centre", "M(OH)₂F–OM(OH)₃, in which what changes is the element M", "Si(OH)₂F–OSi(OH)₃ with each etchant"], "structures_ang": {"the separate cluster": ["O -1.373 -2.008 1.056", "Si -1.193 -0.834 -0.059", "O -0.459 -1.336 -1.431", "O -2.723 -0.322 -0.278", "O -0.245 0.373 0.488", "Si 1.176 1.127 0.499", "O 1.483 1.993 -0.837", "O 2.341 0.025 0.709", "F 1.125 2.130 1.755", "H -0.593 -2.498 1.358", "H -0.848 -2.066 -1.935", "H -2.898 0.391 -0.910", "H 0.929 2.752 -1.075", "H 3.277 0.275 0.660"], "the reactants' complex": ["O -0.200 0.225 1.756", "Si 1.437 0.164 1.614", "O 2.056 1.622 1.232", "O 2.119 -0.222 3.046", "O 1.823 -0.966 0.501", "Si 1.332 -1.525 -0.971", "O 0.686 -0.403 -1.875", "O 0.410 -2.863 -0.732", "F 2.681 -2.143 -1.625", "N -1.972 -0.138 -1.450", "O -1.669 -1.944 0.827", "O -1.329 2.136 0.216", "O 0.984 2.102 -1.213", "H -0.671 0.955 1.270", "H 1.791 1.954 0.336", "H 2.000 -1.115 3.401", "H -0.946 -0.253 -1.722", "H -0.387 -2.704 -0.173", "H -2.073 0.773 -0.972", "H -2.587 -0.185 -2.266", "H -2.210 -0.882 -0.775", "H -2.136 -2.481 1.484", "H -1.218 -1.225 1.329", "H -1.633 2.973 0.598", "H -0.545 2.352 -0.346", "H 1.345 2.643 -1.930", "H 0.913 1.152 -1.559"], "saddle 1": ["O -3.457 -0.731 -0.918", "Si -2.081 -0.241 -0.178", "O -1.299 -1.429 0.618", "O -2.521 0.798 0.999", "O -1.110 0.425 -1.300", "Si 0.383 0.719 -1.872", "O 1.572 -0.174 -1.221", "O 0.671 2.260 -2.329", "F 0.309 0.040 -3.350", "N 0.526 2.010 0.526", "O 0.422 -0.837 2.724", "O 0.606 -2.754 -0.677", "O 2.600 -0.153 1.220", "H -3.398 -1.183 -1.773", "H -0.646 -1.998 0.117", "H -3.133 1.518 0.788", "H 1.924 -0.061 -0.292", "H 0.760 2.899 -1.608", "H 0.366 1.326 1.268", "H 1.405 2.478 0.758", "H -0.214 2.709 0.620", "H -0.262 -1.019 2.040", "H 0.069 -0.098 3.243", "H 1.085 -1.960 -1.002", "H 0.336 -3.235 -1.474", "H 3.230 -0.889 1.253", "H 1.857 -0.418 1.821"], "intermediate 1": ["O 0.691 -1.755 -1.678", "Si 0.678 -0.120 -1.930", "O 1.740 0.318 -3.099", "O -0.748 0.398 -2.500", "O 1.095 0.461 -0.486", "Si 0.836 1.556 0.727", "O -0.670 1.589 1.465", "O 2.138 2.395 1.341", "F 0.416 2.819 -0.341", "N 1.296 0.151 2.000", "O -2.967 -0.405 -1.275", "O -2.156 -0.776 1.281", "O 0.051 -2.404 0.945", "H 0.444 -2.339 -2.411", "H 2.684 0.167 -2.945", "H -1.590 0.113 -2.042", "H 2.271 3.267 0.942", "H -1.677 0.068 1.435", "H 1.106 0.413 2.972", "H 2.293 -0.076 1.948", "H 0.792 -0.727 1.808", "H -3.648 0.284 -1.265", "H -1.268 2.259 1.100", "H -2.722 -0.545 -0.320", "H -1.432 -1.439 1.190", "H 0.056 -3.352 1.143", "H 0.294 -2.321 -0.005"], "saddle 2": ["O -0.643 3.020 0.240", "Si -1.066 1.550 0.853", "O -0.607 1.383 2.408", "O -2.705 1.469 0.904", "O -0.416 0.399 -0.079", "Si 0.821 0.237 -1.209", "O 1.257 1.784 -1.679", "O 1.959 -0.112 0.027", "F 1.608 -0.826 -2.230", "N -0.571 0.152 -2.552", "O -0.498 -2.393 -0.959", "O -0.777 -2.509 1.806", "O 1.144 -0.658 2.495", "H 0.039 2.977 -0.458", "H 0.068 0.677 2.582", "H -3.196 1.724 0.109", "H 2.102 2.099 -1.326", "H 2.786 -0.508 -0.280", "H -0.601 -2.456 0.020", "H -1.057 -0.745 -2.449", "H -0.210 0.196 -3.510", "H 1.557 -0.490 1.601", "H 0.131 -3.092 -1.187", "H -1.274 0.890 -2.451", "H -0.096 -1.878 2.140", "H 1.871 -0.775 3.125", "H -1.626 -2.113 2.058"], "intermediate 2": ["O -0.266 2.929 0.431", "Si -1.099 1.591 0.908", "O -0.875 1.248 2.491", "O -2.715 1.900 0.838", "O -0.655 0.363 -0.040", "Si 0.600 -0.018 -1.140", "O 0.972 1.627 -1.565", "O 1.783 -0.193 0.124", "F 1.672 -0.693 -2.286", "N -0.749 -0.026 -2.561", "O 0.033 -1.886 -0.897", "O -0.546 -2.615 1.551", "O 1.037 -0.664 2.597", "H 0.319 2.690 -0.335", "H -0.154 0.596 2.679", "H -3.052 2.320 0.033", "H 1.911 1.776 -1.745", "H 2.624 -0.562 -0.178", "H -0.216 -2.156 0.046", "H -1.458 -0.752 -2.428", "H -0.338 -0.173 -3.487", "H 1.433 -0.495 1.689", "H 0.688 -2.529 -1.214", "H -1.241 0.871 -2.591", "H -0.011 -1.976 2.084", "H 1.775 -0.744 3.219", "H -1.470 -2.431 1.779"], "saddle 3": ["O -1.331 -2.833 -0.177", "Si 0.206 -2.300 -0.415", "O 1.278 -3.358 0.232", "O 0.630 -2.288 -2.006", "O 0.321 -0.815 0.240", "Si -0.794 0.566 -0.156", "O -1.007 0.037 -1.809", "O -2.225 -0.351 0.341", "F -0.592 1.177 1.426", "N -2.002 2.114 -0.494", "O 0.559 1.594 -0.657", "O 2.514 1.950 0.908", "O 2.253 -0.279 1.790", "H -1.896 -2.047 0.056", "H 1.117 -3.677 1.133", "H 0.211 -1.513 -2.432", "H -1.896 -0.296 -1.996", "H -2.405 -0.258 1.287", "H 1.739 1.867 0.220", "H -2.216 2.624 0.368", "H -1.584 2.788 -1.141", "H 1.950 -0.261 2.714", "H 0.823 1.428 -1.572", "H -2.896 1.822 -0.896", "H 3.337 2.042 0.401", "H 1.441 -0.549 1.204", "H 2.465 0.816 1.431"], "intermediate 3": ["O -1.361 -2.791 -0.202", "Si 0.198 -2.371 -0.409", "O 1.224 -3.442 0.262", "O 0.677 -2.304 -1.970", "O 0.345 -0.870 0.298", "Si -0.852 0.645 -0.172", "O -1.003 -0.010 -1.768", "O -2.212 -0.329 0.355", "F -0.619 1.204 1.411", "N -2.026 2.146 -0.550", "O 0.539 1.561 -0.648", "O 2.525 2.203 1.005", "O 2.393 -0.374 1.739", "H -1.902 -1.987 0.042", "H 1.034 -3.786 1.148", "H 0.269 -1.535 -2.413", "H -1.871 -0.393 -1.956", "H -2.399 -0.234 1.299", "H 1.797 2.021 0.345", "H -2.067 2.807 0.233", "H -1.711 2.678 -1.367", "H 2.190 -0.447 2.684", "H 0.802 1.399 -1.564", "H -2.988 1.849 -0.736", "H 3.304 2.428 0.476", "H 1.161 -0.663 0.890", "H 2.553 0.595 1.569"], "saddle 4": ["O 0.609 -2.203 -1.916", "Si 0.152 -2.445 -0.359", "O -1.439 -2.780 -0.189", "O 1.069 -3.721 0.090", "O 0.398 -1.091 0.536", "Si -1.006 0.792 -0.124", "O -1.058 0.088 -1.691", "O -2.265 -0.264 0.389", "F -0.758 1.275 1.472", "N -2.114 2.279 -0.521", "O 0.485 1.528 -0.507", "O 2.435 2.222 1.191", "O 2.873 -0.456 1.224", "H 0.214 -1.373 -2.251", "H -1.952 -1.963 0.043", "H 0.902 -4.136 0.949", "H -1.886 -0.372 -1.891", "H -2.465 -0.197 1.334", "H 1.698 2.046 0.546", "H -3.051 1.992 -0.823", "H -2.241 2.899 0.287", "H 3.074 -0.772 2.118", "H 0.785 1.352 -1.409", "H -1.723 2.855 -1.275", "H 3.086 2.747 0.701", "H 1.335 -0.834 0.783", "H 2.843 0.533 1.293"], "the products' complex": ["O -2.294 -0.177 0.750", "Si -2.373 1.412 0.369", "O -1.810 2.339 1.592", "O -3.938 1.881 0.231", "O -1.600 1.701 -1.043", "Si 0.984 -2.030 -0.728", "O 1.582 -3.440 -0.074", "O -0.663 -1.724 -0.711", "F 0.925 -2.670 -2.309", "N 1.052 -1.302 1.069", "O 2.035 -0.802 -1.181", "O 1.117 1.764 -0.935", "O 0.821 1.728 1.764", "H -1.690 -0.754 0.218", "H -0.848 2.210 1.791", "H -4.534 1.339 -0.306", "H 1.708 -4.157 -0.712", "H -1.126 -1.965 -1.527", "H 1.510 0.869 -1.081", "H 0.407 -1.793 1.696", "H 0.834 -0.299 1.153", "H -0.609 1.720 -1.054", "H 2.343 -0.870 -2.098", "H 1.987 -1.421 1.470", "H 1.604 2.375 -1.507", "H 1.477 2.162 2.329", "H 1.097 1.906 0.833"], "saddle 5": ["O -1.791 0.990 -1.610", "Si -1.910 -0.284 -0.699", "O -3.046 -0.221 0.513", "O -2.198 -1.701 -1.506", "O -0.519 -0.602 0.204", "Si 0.212 0.104 1.704", "O 1.117 1.223 0.912", "O -1.231 0.436 2.426", "F 0.911 -1.350 1.999", "N 1.068 0.707 3.355", "O 1.876 -0.411 -2.825", "O 1.042 -2.019 -0.980", "O 0.666 1.721 -1.724", "H -2.037 0.225 1.905", "H -3.857 0.285 0.351", "H -1.985 -1.710 -2.450", "H 0.968 1.376 -0.055", "H 2.089 0.638 3.310", "H 0.849 1.687 3.562", "H 1.497 0.446 -2.488", "H 0.770 0.161 4.170", "H 1.409 -1.445 -1.740", "H 2.839 -0.290 -2.821", "H 0.582 -2.773 -1.386", "H 0.247 -1.339 -0.376", "H -0.336 1.505 -1.738", "H 0.765 2.639 -2.013"], "intermediate 4": ["O -3.117 0.049 0.523", "Si -2.122 -0.465 -0.572", "O -2.456 -1.910 -1.292", "O -1.757 0.535 -1.842", "O -0.584 -0.621 0.147", "Si 0.117 0.007 1.785", "O 1.074 1.108 1.038", "O -1.359 0.332 2.394", "F 0.747 -1.488 1.986", "N 0.918 0.494 3.473", "O 2.327 0.036 -2.689", "O 1.146 -1.877 -1.210", "O 0.615 1.838 -1.555", "H -2.143 0.247 1.753", "H -2.867 -2.594 -0.741", "H -2.449 0.770 -2.478", "H 0.904 1.341 0.093", "H 1.938 0.399 3.465", "H 0.716 1.469 3.718", "H 1.785 0.785 -2.341", "H 0.572 -0.080 4.249", "H 1.620 -1.224 -1.796", "H 3.233 0.220 -2.398", "H 0.725 -2.513 -1.810", "H 0.119 -1.141 -0.417", "H -0.287 1.490 -1.753", "H 0.586 2.791 -1.732"], "saddle 6": ["O -1.801 -0.155 0.376", "Si -1.163 -0.963 -0.826", "O -2.068 -2.191 -1.456", "O -0.689 -0.089 -2.136", "O 0.255 -1.626 -0.206", "Si 1.423 -0.896 1.640", "O 2.446 -0.203 0.608", "O 0.035 -0.255 2.120", "F 1.607 -2.489 1.821", "N 2.398 -0.481 3.180", "O -2.698 2.299 0.023", "O -1.939 2.228 -2.579", "O 2.022 0.300 -1.956", "H -0.765 -0.185 1.465", "H -2.477 -2.807 -0.830", "H -1.175 0.756 -2.353", "H 2.248 -0.048 -0.362", "H 3.367 -0.821 3.140", "H 2.452 0.533 3.337", "H -2.147 2.893 0.555", "H 1.981 -0.883 4.029", "H -2.729 2.157 -3.137", "H -2.347 1.374 0.204", "H -2.280 2.368 -1.656", "H 0.753 -2.263 -0.741", "H 2.243 1.223 -2.155", "H 1.048 0.226 -2.108"]}, "run_times": ["search by a learned potential (OrbMol-v2) plus a model of solvation (27 atoms): 754 s on 32 vCPUs (AMD EPYC).", "convergence of saddles, with the descents to their ends, by B3LYP-D4 in C-PCM water, in PySCF, 7 runs (27 atoms): 552 to 774 s each on 8 vCPUs (AMD EPYC, Intel Xeon).", "relaxation of the lowest candidates by B3LYP-D4 in C-PCM water, in PySCF, 8 runs (14 to 27 atoms): 109 to 634 s each on 8 vCPUs (AMD EPYC, Intel Xeon).", "vibrations by B3LYP-D4 in C-PCM water, in PySCF, 12 runs (27 atoms): 378 to 664 s each on 32 vCPUs (AMD EPYC, Intel Xeon).", "def2-TZVPD single points in PySCF, in four functionals in SMD water, and in ωB97M-V also in C-PCM and a vacuum, 13 runs (27 atoms): 452 to 816 s each on 8 vCPUs (AMD EPYC, Intel Xeon).", "search by a learned potential (OrbMol-v2) plus a model of solvation, 2 runs (13 to 14 atoms): 110 to 248 s each on 16 vCPUs (AMD EPYC, Intel Xeon).", "vibrations by B3LYP-D4 in C-PCM water, in PySCF (14 atoms): 184 s on 16 vCPUs (AMD EPYC).", "relaxation of the lowest candidates by B3LYP-D4 in C-PCM water, in PySCF, 4 runs (4 to 13 atoms): 19 to 110 s each on 4 vCPUs (AMD EPYC, Intel Xeon).", "vibrations by B3LYP-D4 in C-PCM water, in PySCF, 4 runs (4 to 13 atoms): 12 to 175 s each on 4 vCPUs (AMD EPYC).", "search by a learned potential (OrbMol-v2) plus a model of solvation, 3 runs (4 to 9 atoms): 14 to 216 s each on 4 vCPUs (AMD EPYC).", "def2-TZVPD single points in PySCF, in four functionals in SMD water, and in ωB97M-V also in C-PCM and a vacuum, 5 runs (4 to 14 atoms): 14 to 247 s each on 4 vCPUs (AMD EPYC, Intel Xeon)."]}